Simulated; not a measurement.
{"formula": "YbPd2Al3", "space_group": "P6/mmm", "property": "orbital make-up of the electronic states", "method": {"name": "r²SCAN, with Löwdin's projections of the states", "program": "our DFT code", "known_error": "In our tests on 61 crystals, our DFT code and VASP agreed within 0.05 eV on a centre and 1 point on a share nine times in ten, but another choice of orbitals often changes a share by 10 to 60% of itself, and typically moves a centre by 0.1 eV, or by 0.3 for an early metal's d and 0.7 for a metal's p."}, "notes": ["Our DFT code projects the states on free atoms' orbitals, made orthogonal by Löwdin's method, and our own script averages over energy, so counts and shares are approximate.", "A shell's centre is the mean energy of the middle 80% of its filled states, over all its element's atoms, and its marks are the means around their 10% and 90% points. Its count includes its share of the bonds, so a formally empty shell has one too.", "Energies are from the Fermi level, and states are counted down to −12 eV, or −17 for Yb 5d and Al 3p. A shell may have gaps between its marks, so its centre is a mean and needn't be a level. Weight in a distant band can pull a mark far out, and the centre too.", "Densities of states are of both spins, and are converged to about 5%, except beside narrow peaks and in dips. Those at the Fermi level are averaged over about 0.1 eV, so beside a steep edge they take in its tail.", "The rest of the states lies in shells that aren't named, such as most elements' outer s, or in no orbital, as between the atoms. Most metals' empty p shells aren't projected on, so their neighbours' counts and shares take in part of that weight.", "The d shell of Yb is wide enough to take in part of the neighbours' states, so its weight in the filled states and at the Fermi level can be too high.", "These states are calculated without spin–orbit coupling, which would split Yb 4f.", "The remaining notes are on the crystal's structure and ground state.", "r²SCAN binds trivalent Yb too weakly, by about 0.6 eV for each Yb atom beyond its usual error, and divalent YbCl₂ by 0.4, in our tests against measurement. It also puts Yb's filled 4f levels too high, which narrows the gap of a compound of divalent Yb or closes it."], "caution": "The crystal's structure or ground state is in some doubt; see the notes after the results.", "structure": {"cell": {"a": 9.295, "c": 4.237}, "sites": [["Yb", "1a", 0, 0, 0], ["Yb", "2d", "1/3", "2/3", 0.5], ["Pd", "6l", 0.184, 0.368, 0], ["Al", "3f", 0.5, 0, 0], ["Al", "6k", 0.3042, 0, 0.5]], "relaxed_in": "r²SCAN", "starting_structure": "a measured one from the Crystallography Open Database"}, "values": {"filled_shells": {"Yb 5d": {"electrons_per_atom": 1.8, "centre_eV": -3.51, "lower_mark_eV": -7.5, "upper_mark_eV": -0.4}, "Yb 4f": {"electrons_per_atom": 13.7, "centre_eV": -0.58, "lower_mark_eV": -0.9, "upper_mark_eV": -0.2}, "Pd 4d": {"electrons_per_atom": 9.3, "centre_eV": -3.99, "lower_mark_eV": -5.5, "upper_mark_eV": -2.5}, "Al 3p": {"electrons_per_atom": 2.2, "centre_eV": -3.34, "lower_mark_eV": -7.0, "upper_mark_eV": -0.6}}, "states_at_the_fermi_level_per_eV_per_atom": null, "mean_states_per_eV_per_atom_in_ranges_from_the_fermi_level": {"−1.5 to 0 eV": 1.93, "−0.3 to 0 eV": 1.18, "0 to 0.3 eV": 0.45, "0 to 1.5 eV": 0.35}, "shares_at_the_fermi_level_percent": {"Yb 4f": 64, "Al 3p": 16, "Yb 5d": 9, "Pd 4d": 5, "the rest": 5}, "states_at_the_fermi_level_per_eV_per_atom_of_its_element": null}, "ground_state": {"method": "r²SCAN", "program": "our DFT code", "energy_above_hull_meV_per_atom": 0, "magnetic_order": "antiferromagnetic", "kind_of_order_is_decided_in_this_method": false}, "notes_on_the_results": {"notes": ["No value is given for the states at the Fermi level, since the states vary too steeply with energy there for an average to describe them.", "Within 1.5 eV of the Fermi level the density of states, per eV and atom and averaged over about 0.1 eV, is highest (6.30) at −0.65 eV. It stays above half of that from −0.78 to −0.53 eV. Within 1.5 eV of the Fermi level it is lowest (0.26) at +0.30 eV.", "The remaining notes are on the crystal's structure and ground state.", "The magnetic order is undecided, since the lowest states are too close to rank with confidence. DFT often gives a metal weak moments that the real one lacks, so this one's may not be real.", "Spin–orbit coupling takes the ground state's largest spin moment from 0.29 to 0.20 μB."]}, "run_times": {"this_property": ["Our DFT code, r²SCAN single point with density of states, with its SCF unconverged (36 atoms, 5×5×5 k-mesh, 9×9×9 k-mesh for the density of states, spin-polarised): 6.6 min on 16 vCPUs (AMD EPYC).", "Our DFT code, r²SCAN single point with density of states (36 atoms, 5×5×5 k-mesh, 9×9×9 k-mesh for the density of states, spin-polarised): 15 min on 32 vCPUs (AMD EPYC).", "Together these used 9.9 vCPU-hours."]}}